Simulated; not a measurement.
{"formula": "Y2Te5O13", "space_group": "P-1", "property": "phonon spectrum", "method": {"name": "harmonic phonons by finite displacements in r²SCAN+rVV10", "program": "The DFT code for the forces and phonopy 4.13 for the interpolation, with our own scripts for the force constants and sums", "known_error": "In our tests of r²SCAN on insulators without moments, the highest optical frequency at Γ, without any longitudinal shift, was typically 1.3% from the measured one (91 crystals) and the entropy at 298 K 1.2% (62), with nine in ten within about 6 and 4%, but one soft polar mode was 30% too low."}, "notes": ["The force constants are from frozen waves at 8 distinct wavevectors, on a superlattice that is at least 13 Å across.", "The LO–TO splitting is from Born charges and ε∞ found by perturbation theory with r²SCAN.", "The optical frequencies at Γ are without the shift of the longitudinal modes.", "The sums over the modes are given whether or not the crystal survives to each temperature, and leave out anharmonicity and thermal expansion.", "An instability between the calculated wavevectors could be missed, as could a weak one to a uniform strain.", "The Debye temperature is that of a Debye spectrum with the same mean frequency, and can lie far from the usual one, which rests on the sound waves.", "The dispersion's lines are in the reciprocal axes of the conventional cell, and run from Γ up to the wave that doubles the primitive cell. A point with * is interpolated, which is least sure for the lowest branches, and can make a real mode imaginary. At ζ = 0 the longitudinal modes have their shift for that direction. Only the lowest and the highest modes are listed, and … stands for the rest.", "Wavevectors q are in the reciprocal axes of the conventional cell.", "The values leave out spin–orbit coupling.", "The remaining notes are on the crystal's structure and ground state.", "The gap in r²SCAN+rVV10 is typically 20 to 30% too narrow, by our tests."], "values": {"has_imaginary_modes": false, "highest_frequency_cm-1": 844, "optical_frequencies_at_gamma_cm-1": [54, 60, 62, 62, 70, 71, 75, 75, 87, 88, 90, 93, 101, 102, 105, 108, 114, 118, 123, 126, 129, 136, 137, 139, 145, 145, 150, 153, 155, 158, 162, 170, 173, 174, 178, 186, 188, 190, 191, 196, 203, 204, 210, 211, 213, 213, 227, 231, 236, 239, 242, 250, 254, 258, 266, 266, 273, 273, 278, 281, 288, 294, 297, 301, 306, 308, 313, 315, 328, 328, 339, 340, 345, 349, 356, 360, 366, 368, 391, 397, 397, 409, 415, 421, 428, 435, 438, 453, 457, 462, 469, 540, 557, 609, 618, 626, 626, 638, 652, 657, 657, 677, 684, 691, 705, 711, 718, 730, 735, 750, 761, 763, 773, 795, 800, 814, 821], "highest_longitudinal_frequency_at_gamma_cm-1": 844, "frequencies_at_zone_boundary_cm-1": {"q = (0, 0, 1/2)": [28, 33, 36, 44, 48, 56, 62, 68, 73, 74, 82, 85, 89, 92, 93, 99, 101, 106, 107, 113, 120, 123, 128, 131, 132, 136, 140, 141, 147, 148, 154, 155, 160, 164, 170, 171, 177, 180, 183, 187, 194, 194, 199, 201, 206, 211, 211, 216, 218, 225, 232, 236, 242, 244, 248, 252, 260, 269, 272, 274, 277, 280, 286, 288, 296, 297, 301, 305, 312, 313, 323, 331, 332, 335, 345, 349, 354, 359, 360, 371, 380, 392, 395, 401, 412, 423, 424, 431, 444, 453, 454, 460, 463, 469, 546, 577, 608, 612, 619, 636, 646, 648, 657, 657, 680, 684, 704, 711, 712, 717, 731, 739, 748, 763, 777, 780, 798, 800, 817, 825], "q = (0, 1/2, 0)": [31, 36, 44, 55, 56, 62, 62, 66, 73, 76, 81, 85, 86, 91, 96, 99, 101, 105, 108, 112, 113, 119, 131, 133, 136, 141, 142, 144, 146, 148, 153, 155, 160, 168, 170, 172, 176, 177, 181, 182, 186, 186, 192, 194, 199, 203, 213, 219, 222, 226, 234, 242, 247, 250, 250, 259, 264, 265, 267, 270, 275, 278, 284, 291, 292, 296, 302, 308, 316, 318, 322, 326, 329, 335, 338, 349, 351, 359, 363, 366, 368, 388, 397, 397, 411, 413, 427, 433, 438, 440, 453, 460, 466, 478, 540, 557, 612, 627, 629, 629, 638, 654, 656, 660, 680, 702, 708, 710, 715, 726, 735, 738, 751, 762, 770, 777, 787, 790, 824, 840], "q = (1/2, 1/2, 0)": [38, 52, 55, 58, 62, 67, 73, 77, 79, 81, 85, 86, 93, 99, 102, 103, 107, 110, 113, 114, 117, 121, 126, 131, 134, 140, 141, 147, 149, 153, 156, 160, 160, 163, 165, 169, 172, 175, 180, 181, 187, 190, 191, 197, 198, 207, 212, 216, 222, 223, 227, 237, 239, 245, 250, 255, 256, 259, 272, 272, 274, 280, 281, 288, 293, 299, 301, 305, 313, 317, 318, 330, 339, 340, 342, 345, 350, 358, 363, 368, 370, 394, 395, 400, 400, 408, 414, 426, 436, 444, 451, 454, 468, 476, 549, 550, 611, 623, 623, 635, 642, 656, 669, 672, 685, 692, 692, 720, 726, 738, 746, 746, 760, 764, 776, 780, 788, 788, 811, 821], "q = (1/2, 1/2, 1/2)": [41, 52, 54, 58, 64, 69, 70, 75, 75, 85, 86, 86, 90, 98, 103, 106, 107, 111, 112, 113, 118, 122, 129, 130, 131, 137, 142, 147, 151, 152, 155, 159, 160, 163, 165, 168, 172, 173, 179, 181, 183, 188, 195, 197, 201, 209, 213, 216, 223, 228, 229, 237, 243, 245, 250, 254, 257, 258, 269, 272, 272, 281, 284, 286, 287, 294, 300, 311, 319, 319, 323, 325, 336, 343, 346, 348, 349, 359, 363, 365, 373, 388, 396, 399, 407, 407, 411, 423, 437, 441, 448, 454, 469, 476, 537, 559, 605, 619, 628, 636, 647, 656, 669, 672, 682, 687, 704, 715, 729, 736, 737, 746, 762, 772, 772, 780, 783, 792, 810, 822], "q = (0, 1/2, 1/2)": [43, 43, 45, 52, 59, 61, 62, 65, 67, 74, 81, 81, 86, 93, 94, 100, 101, 102, 108, 110, 115, 119, 130, 133, 137, 140, 141, 144, 149, 149, 153, 156, 160, 168, 170, 171, 174, 175, 177, 179, 186, 192, 194, 195, 206, 206, 215, 216, 217, 227, 238, 244, 245, 246, 255, 258, 261, 266, 268, 273, 273, 278, 279, 286, 291, 298, 305, 305, 310, 322, 324, 325, 334, 336, 340, 346, 355, 360, 363, 366, 379, 391, 392, 400, 406, 418, 426, 436, 437, 441, 453, 462, 466, 478, 544, 557, 610, 617, 630, 634, 639, 650, 656, 661, 683, 698, 704, 707, 713, 730, 742, 742, 748, 767, 769, 770, 788, 790, 828, 833], "q = (1/2, 0, 0)": [48, 52, 54, 56, 66, 67, 71, 76, 80, 80, 86, 88, 89, 95, 99, 100, 109, 111, 116, 116, 120, 124, 124, 128, 132, 133, 141, 144, 148, 152, 156, 158, 161, 164, 165, 173, 175, 180, 181, 185, 189, 193, 195, 198, 203, 205, 208, 214, 220, 223, 227, 232, 235, 248, 249, 255, 256, 262, 264, 268, 270, 275, 284, 285, 293, 300, 301, 302, 311, 316, 318, 331, 340, 340, 344, 346, 356, 359, 364, 370, 373, 396, 398, 398, 399, 409, 414, 422, 435, 441, 450, 457, 468, 477, 544, 557, 610, 630, 630, 635, 646, 651, 675, 678, 680, 687, 690, 713, 733, 736, 743, 745, 762, 763, 774, 775, 788, 790, 809, 826], "q = (1/2, 0, 1/2)": [51, 52, 56, 59, 62, 70, 70, 75, 75, 81, 82, 88, 93, 95, 98, 101, 108, 112, 113, 118, 120, 123, 128, 130, 131, 135, 135, 143, 149, 152, 154, 160, 162, 163, 168, 173, 173, 176, 182, 184, 185, 191, 198, 200, 205, 210, 211, 217, 220, 223, 226, 232, 242, 247, 247, 254, 255, 257, 264, 271, 272, 273, 282, 284, 289, 296, 299, 310, 316, 322, 327, 330, 330, 338, 346, 348, 358, 358, 366, 370, 371, 391, 396, 397, 403, 409, 414, 421, 435, 441, 450, 456, 468, 478, 547, 552, 606, 623, 638, 641, 643, 653, 672, 674, 684, 688, 695, 710, 728, 734, 740, 746, 762, 769, 771, 780, 784, 790, 810, 826]}, "dispersion_cm-1": {"(ζ, 0, 0)": {"ζ = 0": [0, 0, 0, 54, 60, 62, 62, 70, 71, 75, 77, 87, 89, 90, 93, 101, 102, "…", 778, 795, 802, 814, 827], "ζ = 1/4*": [29, 30, 51, 57, 60, 65, 69, 73, 76, 80, 83, 88, 89, 93, 97, "…", 777, 792, 798, 812, 827], "ζ = 1/2": [48, 52, 54, 56, 66, 67, 71, 76, 80, 80, 86, 88, 89, 95, 99, "…", 775, 788, 790, 809, 826]}, "(0, ζ, 0)": {"ζ = 0": [0, 0, 0, 54, 60, 62, 62, 70, 71, 75, 75, 87, 89, 90, 93, 101, 102, "…", 777, 795, 803, 814, 840], "ζ = 1/4*": [19, 20, 39, 55, 57, 61, 64, 66, 68, 75, 80, 82, 88, 92, 94, "…", 776, 792, 796, 820, 840], "ζ = 1/2": [31, 36, 44, 55, 56, 62, 62, 66, 73, 76, 81, 85, 86, 91, 96, "…", 777, 787, 790, 824, 840]}, "(0, 0, ζ)": {"ζ = 0": [0, 0, 0, 54, 60, 62, 63, 70, 74, 75, 76, 87, 88, 90, 93, 101, 102, "…", 785, 795, 802, 814, 826], "ζ = 1/4*": [16, 19, 29, 49, 53, 57, 66, 68, 73, 75, 79, 85, 90, 91, 92, "…", 783, 796, 801, 815, 825], "ζ = 1/2": [28, 33, 36, 44, 48, 55, 62, 68, 73, 74, 82, 85, 89, 92, 93, "…", 780, 798, 800, 817, 825]}}, "density_of_states": {"bin_width_cm-1": 50, "percent_of_modes": [2, 11, 11, 12, 9, 10, 8, 6, 6, 3, 1, 1, 4, 5, 5, 5, 2]}, "mean_frequency_cm-1": 332, "mean_frequency_by_element_cm-1": {"Y": 186, "Te": 185, "O": 411}, "debye_temperature_of_the_mean_frequency_K": 636, "widest_gap_cm-1": 52, "branch_groups": [{"branches": 94, "range_cm-1": [0, 485], "kinetic_energy_percent": {"O": 57, "Te": 30, "Y": 13}}, {"branches": 2, "range_cm-1": [537, 578], "kinetic_energy_percent": {"O": 92}}, {"branches": 24, "range_cm-1": [605, 844], "kinetic_energy_percent": {"O": 93}}], "zero_point_energy_meV_per_atom": 61.7, "vibrational_free_energy_meV_per_atom": {"50 K": 61, "100 K": 59, "200 K": 47, "298 K": 28, "600 K": -70, "1000 K": -255}, "vibrational_entropy_J_per_K_mol_atoms": {"50 K": 2.2, "100 K": 6.8, "200 K": 15.7, "298 K": 22.9, "600 K": 38.0, "1000 K": 50.2}, "isochoric_heat_capacity_J_per_K_mol_atoms": {"50 K": 4.1, "100 K": 9.6, "200 K": 16.2, "298 K": 19.6, "600 K": 23.2, "1000 K": 24.3}, "isochoric_specific_heat_at_298_K_J_per_g_K": 0.383, "mean_on_site_force_constant_N_per_m": {"Y": 220, "Te": 448, "O": 205}, "rms_displacement_along_one_axis_at_298_K_Å": {"Y": 0.08, "Te": 0.084, "O": 0.11}, "rms_displacement_along_one_axis_at_0_K_Å": {"Y": 0.037, "Te": 0.034, "O": 0.062}, "rms_displacement_by_axis_at_298_K_Å": {"Y": {"a": 0.071, "b": 0.087, "c": 0.084}, "Te": {"a": 0.085, "b": 0.082, "c": 0.085}, "O": {"a": 0.113, "b": 0.107, "c": 0.111}}}, "structure": {"cell": {"a": 6.939, "b": 8.597, "c": 10.488, "alpha": 88.82, "beta": 86.72, "gamma": 74.97}, "sites": [["Y", "2i", 0.0028, 0.2632, 0.2627], ["Y", "2i", 0.4474, 0.4724, 0.3206], ["Te", "2i", 0.1233, 0.3472, 0.6072], ["Te", "2i", 0.1555, 0.8047, 0.1353], ["Te", "2i", 0.2743, 0.3941, 0.9818], ["Te", "2i", 0.2915, 0.8812, 0.4712], ["Te", "2i", 0.4333, 0.9041, 0.8035], ["O", "2i", 0.0464, 0.3495, 0.0628], ["O", "2i", 0.059, 0.0164, 0.1902], ["O", "2i", 0.0622, 0.2691, 0.7804], ["O", "2i", 0.0609, 0.8202, 0.5325], ["O", "2i", 0.1226, 0.4908, 0.3942], ["O", "2i", 0.2351, 0.4953, 0.6843], ["O", "2i", 0.3124, 0.7345, 0.7909], ["O", "2i", 0.3298, 0.7427, 0.2686], ["O", "2i", 0.3327, 0.222, 0.2778], ["O", "2i", 0.3351, 0.5136, 0.1148], ["O", "2i", 0.3417, 0.9836, 0.6249], ["O", "2i", 0.46, 0.1928, 0.0179], ["O", "2i", 0.4651, 0.674, 0.4966]], "relaxed_in": "r²SCAN+rVV10", "starting_structure": "a calculated one from the Materials Project"}, "ground_state": {"method": "r²SCAN+rVV10", "program": "dft", "energy_above_hull_meV_per_atom": 5, "magnetic_order": "none"}, "notes_on_the_results": {"notes": ["The zone's boundary is listed only where a wave doubles the cell. The softest mode there has 61% of its kinetic energy on Te, 20% on O and 19% on Y."]}, "run_times": {"this_property": ["r²SCAN+rVV10 single point, 541 runs: from 13 s (40 atoms, 32 k-points) to 2.5 min (80 atoms, 16 k-points) on 16 vCPUs, summing to 7.0 h.", "r²SCAN DFPT permittivity and Born charges with their ground state (40 atoms, 18 k-points, further k-points of its own for the field's response): 38 s on 16 vCPUs (AMD EPYC).", "phonopy, phonon spectrum and thermal properties from given force constants (40 atoms): 18 s on 4 vCPUs (AMD EPYC).", "phonopy, phonon density of states from given force constants (40 atoms): 7 s on 4 vCPUs (AMD EPYC).", "phonopy, phonon dispersion from given force constants (40 atoms): 2 s on 4 vCPUs (AMD EPYC).", "Together these used 113 vCPU-hours."]}}